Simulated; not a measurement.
{"formula": "BaBiNbO6", "space_group": "P-31c", "property": "band gap", "method": {"name": "HSE06, without phonons or spin–orbit coupling, but for the values that name the coupling", "program": "dft", "known_error": "In our tests on 25 oxides of early transition metals to which it gave 2 to 4 eV, HSE06 missed the measured gap, mostly an edge of absorption, by 0.4 eV on average, and was usually too wide."}, "notes": ["HSE06's band edges were sought on its k-mesh, at points where the ground state's bands lie at or near their edges, and where its own levels pointed to a narrower gap. So a place that symmetry doesn't fix is usually taken from those bands, and is only rough.", "The change that spin–orbit coupling makes to the gap is from HSE06 made self-consistent with it.", "Coordinates of k are in the reciprocal axes of the conventional cell."], "structure": {"cell": {"a": 5.521, "c": 11.337}, "sites": [["Ba", "2b", 0, 0, 0], ["Bi", "2c", "1/3", "2/3", 0.25], ["Nb", "2d", "2/3", "1/3", 0.25], ["O", "12i", 0.0138, 0.3982, 0.6489]], "relaxed_in": "r²SCAN", "starting_structure": "a calculated one from the Alexandria database"}, "values": {"band_gap_eV": 2.85, "gap_type": "indirect", "valence_top_at": "near k = (0.34, 0.32, 0.5)", "conduction_bottom_at": "Γ", "least_direct_gap_eV": 2.9, "least_direct_gap_at": "Γ", "band_gap_with_spin_orbit_eV": 2.87, "least_direct_gap_with_spin_orbit_eV": 2.9}, "ground_state": {"method": "r²SCAN", "program": "dft", "energy_above_hull_meV_per_atom": 62, "band_gap_eV": 1.96, "band_gap_with_spin_orbit_eV": 1.98, "magnetic_order": "none"}, "run_times": {"this_property": ["HSE06 single point with band energies, 2 runs (18 atoms, bands at 1 k-point): 17 s (18 k-points) and 30 s (32 k-points) on 16 vCPUs (AMD EPYC).", "HSE06+SOC single point with band energies (18 atoms, 18 k-points, bands at 1 k-point): 85 s on 32 vCPUs (AMD EPYC).", "Together these used 58 vCPU-minutes."]}}